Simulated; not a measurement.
{"property": "adsorption energy", "adsorbate": "Hacac", "adsorbate_name": "acetylacetone (enol)", "adsorbate_formula": "C5H8O2", "surface": "bare Ta(110)", "series": ["Adsorption of Hacac on the close-packed faces of bare metals, changing the metal"], "definition": "The energy of the slab with one adsorbate, less those of the relaxed clean slab and the free adsorbate, so that a negative one means binding. It has no zero-point, thermal or spin–orbit term.", "method": "Plane-wave PAW DFT, with a dipole correction and Gaussian smearing of 0.2 eV, extrapolated to none. r²SCAN+rVV10 relaxed the slabs at a cutoff of 570 eV with a shifted 3×3 mesh. rev-vdW-DF2 and vdW-DF2 each relaxed the lowest structure and its references again, with no search of its own (so a looser form may be lower in it) and with the slab scaled to its own lattice, at 510 eV (570 for vdW-DF2). The free adsorbate is in a box, at Γ with 0.01 eV of smearing, relaxed from a conformer that the learned potential OrbMol chose. The DFT code's cutoffs are the middle of a smooth edge, and its single points have its search for lower electronic states. The slab's runs have no spin.", "slab": "The slab was cut from the bulk crystal, with 4 atomic layers. The lowest 2 are held at the bulk's places. Its cell has 64 Ta, and one adsorbate on one side, which is 0.81 per nm².", "search": "The learned potential PET-MAD with D3 and another learned potential proposed poses from 240 starts and 48 further moves. DFT took a few steps in 10 trials, and went on to relax 2. The search was for the whole molecule, and didn't look for its reactions, whose products may lie much lower. Starts were put in contact, so a barrier may lie between the gas and a structure here.", "known_errors": "Against 16 measured energies of NH₃ and small organic molecules on Cu, Ag, Au and Pt, r²SCAN+rVV10 failed our check. It missed them by 0.22 eV on average (31% of their mean), always binding too strongly, and changes between like cases by 0.22 eV (42%). The other methods' errors in the energies were 11% in rev-vdW-DF2, 34% in vdW-DF2 and 55% in RPBE (4 cases). Against the RPA on its own structures, on Cu, Ru, Mo and TiN, r²SCAN+rVV10 bound molecules more strongly by 0.42 eV on average (44%, in 38 cases), and atoms and radicals by 0.45 eV (12%, in 17). rev-vdW-DF2 did so by 21% and 13%. In 70 random cases, two searches that were at least as thorough as this one differed by over 0.05 eV in five (by up to 1.2 eV, or about 50%), and in a sixth only one of them found a minimum with the molecule whole. So a lower structure is missed in a few per cent or more. In 25 cases, 1.3 to 2 times the area moved the energy by 0.02 eV on average (1%), and 0.19 at most. On ten metallic faces two more held layers moved CO's and O's energies by 0.06 eV on average (2%), and by 0.13 at most.", "adsorption_energy_eV": {"r²SCAN+rVV10": -3.93, "rev-vdW-DF2": -3.22, "vdW-DF2": -2.03}, "agreement": "The 3 functionals agree on the sign. They span 1.90 eV, or 48% of r²SCAN+rVV10's value.", "log10_of_the_desorption_rate_per_s": {"about": "Only an estimate, which takes the binding energy for the barrier. Its prefactor of 1e16 per second is assumed, and could be off by two or three powers of ten. Each 0.1 eV of error in the energy is about another, and r²SCAN+rVV10 mostly binds too strongly, so the true rate is probably higher, and may lie outside the range. A reaction may come first.", "150 °C": {"r²SCAN+rVV10": -31, "range_over_the_functionals": [-31, -8]}, "300 °C": {"r²SCAN+rVV10": -19, "range_over_the_functionals": [-19, -2]}}, "in_r²SCAN+rVV10": {"geometry": {"about": "A bond here is a distance within 0.4 Å of the sum of two covalent radii, or 0.3 Å with H.", "binding": "1 of its O is bonded to 3 Ta of the surface; 2 of its C are each bonded to 2 Ta of the surface; 1 of its O is bonded to 1 Ta of the surface; 1 of its C is bonded to 1 Ta of the surface; 1 of its H is bonded to 1 Ta of the surface.", "bonds_to_the_surface": {"adsorbate O (which had bonds to 1 C) to surface Ta": {"ang": [2.12, 2.24, 2.26], "bond_index_ICOBI": [0.4, 0.32, 0.28]}, "adsorbate C (which had bonds to 2 C and 1 H) to surface Ta": {"ang": [2.23, 2.39], "bond_index_ICOBI": [0.45, 0.27]}, "adsorbate O (which had bonds to 1 C and 1 H) to surface Ta": {"ang": [2.18], "bond_index_ICOBI": [0.35]}, "adsorbate C (which had bonds to 2 C and 1 O) to surface Ta": {"ang": [2.3, 2.3, 2.55], "bond_index_ICOBI": [0.4, 0.49, 0.23]}, "adsorbate H (which had bonds to 1 C) to surface Ta": {"ang": [2.22], "bond_index_ICOBI": [0.06]}}, "height_of_its_lowest_O_over_the_outermost_Ta_ang": 1.35, "its_most_changed_bonds_free_and_adsorbed_ang": {"C–O": [[1.254, 1.467], [1.312, 1.465]], "C–C": [[1.376, 1.467], [1.426, 1.476], [1.486, 1.502], [1.501, 1.512]], "O–H": [[1.036, 0.971]]}, "largest_move_in_the_slab_but_for_H_ang": {"Ta": 0.18}, "shortest_distance_to_its_periodic_images_ang": 6.67}, "parts_of_the_energy_eV": {"straining_the_slab": 0.38, "straining_the_adsorbate": 5.11, "joining_the_two_in_those_shapes": -9.42}, "rVV10's_term_within_the_whole_eV": -0.69, "bader_charges_e": {"net_on_the_adsorbate's_atoms": -1.93, "at_its_closest_bonds_before_and_after": {"adsorbate O (which had bonds to 1 C and 1 H)": [-1.2, -1.18], "adsorbate O (which had bonds to 1 C)": [-1.2, -1.23], "adsorbate C (which had bonds to 2 C and 1 H)": [-0.05, -0.45], "adsorbate C (which had bonds to 2 C and 1 O)": [0.91, 0.07]}}, "dipole_of_the_free_adsorbate_debye": 3.12, "work_function_clean_and_covered_eV": [4.98, 3.92], "d_band_centre_of_the_clean_site_from_the_fermi_level_eV": {"Ta": 1.24}, "other_relaxed_structures": [{"binding": "2 of its O are each bonded to 2 Ta of the surface; 1 of its C is bonded to 1 Ta of the surface; 2 of its C are each bonded to 2 Ta of the surface.", "closest_bonds": ["adsorbate O (which had bonds to 1 C) to surface Ta, 2.09 Å", "adsorbate C (which had bonds to 2 C and 1 O) to surface Ta, 2.21 Å"], "energy_from_the_same_zero_eV": -3.87}], "structure": {"about": "In Å, from the slab's nearest atom, with z along the outward normal.", "cell_ang": [[11.41, 0.0, 0.0], [-3.803, 10.757, 0.0], [0.0, 0.0, 28.0]], "adsorbate": ["C 3.04 -0.61 3.09", "C 2.67 -1.37 1.84", "O 1.36 -0.95 1.32", "C 2.65 -2.85 1.83", "C 1.46 -3.64 2.17", "C 0.60 -3.30 3.35", "O 1.85 -5.05 2.22", "H 2.31 -0.81 3.89", "H 3.08 0.47 2.92", "H 4.03 -0.93 3.42", "H 3.63 -3.32 2.12", "H 1.14 -3.44 4.30", "H 0.27 -2.26 3.29", "H -0.29 -3.93 3.37", "H 2.55 -5.22 2.87"], "nearest_atoms_of_the_slab": ["Ta 0.00 0.00 0.00", "Ta 1.95 -5.52 0.10", "Ta 3.96 -2.64 0.03", "Ta 1.02 -2.78 0.08", "Ta 2.94 -0.01 0.00", "Ta 4.89 -5.45 -0.08", "Ta -0.90 -5.41 -0.10", "Ta 2.00 -1.40 -2.28", "Ta 6.77 -2.79 -0.03", "Ta 1.96 2.68 -0.07", "Ta 5.82 -0.08 -0.06"]}}, "as_the_other_functionals_relaxed_it": {"rev-vdW-DF2": {"lattice_longer_by_percent": 0.2, "binding": "1 of its O is bonded to 3 Ta of the surface; 2 of its C are each bonded to 2 Ta of the surface; 1 of its C is bonded to 1 Ta of the surface; 1 of its O is bonded to 1 Ta of the surface; 1 of its H is bonded to 1 Ta of the surface.", "bond_from_its_O_to_Ta_ang": 2.14}, "vdW-DF2": {"lattice_longer_by_percent": 2.7, "binding": "1 of its O is bonded to 3 Ta of the surface; 1 of its C is bonded to 1 Ta of the surface; 2 of its C are each bonded to 2 Ta of the surface; 1 of its O is bonded to 1 Ta of the surface.", "bond_from_its_O_to_Ta_ang": 2.18}}, "orbital_levels_from_the_vacuum_eV": {"about": "An empty level within 1.2 eV of the vacuum is left out.", "r²SCAN+rVV10": {"free_adsorbate": {"highest_filled": -6.14, "lowest_empty": -2.11}}}, "runs_below": "They are those on the slab with its adsorbate, and any that ran out of memory. The references' had like inputs, and are left out with their warnings. The first steps were stopped after six on purpose, which the DFT code can call a failure.", "run_times": ["relaxations with a learned potential, and not DFT (79 atoms): 32 s on one shared H100.", "search for poses with the learned potential PET-MAD-S 1.6.0 and D3 (79 atoms): 1,031 s on 16 vCPUs (AMD EPYC).", "run in the DFT code that needed more memory, 10 runs: 179 to 841 s each on 8 vCPUs (AMD EPYC).", "r²SCAN+rVV10 first steps from several poses in the DFT code, 3 runs (79 atoms): 1,320 to 2,659 s each on 16 vCPUs (AMD EPYC).", "r²SCAN+rVV10 relaxation, 2 runs (79 atoms): 301 to 674 s each on 16 vCPUs (AMD EPYC).", "r²SCAN+rVV10 single point, 2 runs (79 atoms): 651 to 1,129 s each on 16 vCPUs (AMD EPYC).", "rev-vdW-DF2 relaxation (79 atoms): 609 s on 16 vCPUs (AMD EPYC).", "rev-vdW-DF2 single point (79 atoms): 179 s on 16 vCPUs (AMD EPYC).", "vdW-DF2 relaxation (79 atoms): 809 s on 16 vCPUs (AMD EPYC).", "vdW-DF2 single point (79 atoms): 198 s on 16 vCPUs (AMD EPYC)."]}